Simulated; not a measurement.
{"formula": "PbCrO4", "space_group": "P2_1/c", "property": "relaxed structure and ground state", "method": {"name": "PBE0", "program": "dft", "in_general": "The crystal is relaxed with density functional theory in a plane-wave PAW code, using PBE0, a hybrid functional with a quarter of exact exchange, with spin. DFT starts from a learned potential's guess (PET-MAD or PET-OMat) where that lies near the starting structure, and from the starting structure too where the guess goes far. A few collinear magnetic orders are tried wherever a moment survives, and the relaxation keeps the starting symmetry unless such an order lowers it. All this is at 0 K, for perfectly ordered crystals, without zero-point energy, spin–orbit coupling, a Hubbard U or long-range dispersion forces. Here r²SCAN relaxes each crystal first and searches its magnetic orders. PBE0 then relaxes it again on a coarser k-mesh, and its energy is corrected to the usual mesh by the change that r²SCAN shows between the two. In HSE06, where we tested it, that leaves an error of about 2 meV per atom in an insulator, and up to 20 in a metal. Where both functionals give a crystal no moments and a gap of over 0.15 eV, and r²SCAN shows that the coarser mesh displaces its structure, that is corrected in the same way.", "caveats": ["Spin–orbit coupling, which is left out, may narrow this gap. In our tests on 186 insulators with lead, pooled over methods from PBE and r²SCAN to hybrids and G₀W₀, it took 0.3 eV off the gap in the median, and up to 1.4."]}, "values": {"volume_Å3_per_atom": 15.14, "density_g_per_cm3": 5.91, "formation_energy_eV_per_atom": -1.441, "band_gap_eV": 3.82, "least_direct_gap_eV": 3.9, "magnetic_order": "none"}, "structure": {"cell": {"a": 6.838, "b": 7.502, "c": 8.823, "beta": 126.57}, "sites": [["Pb", "4e", 0.1923, 0.1318, 0.2924], ["Cr", "4e", 0.318, 0.6627, 0.2022], ["O", "4e", 0.1484, 0.6596, 0.6313], ["O", "4e", 0.1879, 0.5101, 0.2438], ["O", "4e", 0.3517, 0.5968, 0.04], ["O", "4e", 0.4102, 0.2059, 0.1138]], "relaxed_in": "PBE0", "starting_structure": "a measured one from the Crystallography Open Database", "before_relaxation": {"space_group": "P2_1/c", "cell": {"a": 6.799, "b": 7.438, "c": 8.727, "beta": 127.11}, "sites": [["Pb", "4e", 0.1756, 0.1455, 0.2787], ["Cr", "4e", 0.3192, 0.6636, 0.2011], ["O", "4e", 0.1355, 0.6575, 0.6245], ["O", "4e", 0.1964, 0.5042, 0.2538], ["O", "4e", 0.3437, 0.5999, 0.0295], ["O", "4e", 0.396, 0.2141, 0.1141]]}}, "measured": ["Measured at an unlisted temperature: a = 6.799 Å, b = 7.438 Å, c = 8.727 Å and β = 127.11° (Effenberger and Pertlik, Zeitschrift für Kristallographie, 1986; COD 9015975). The relaxed volume is 3.3% larger. In the measured cell, the relaxed fractional coordinates put every atom within 0.15 Å of its measured place."], "notes_on_the_results": {"notes": ["Relaxed PbCrO₄: space group P2_1/c, 24 atoms in the primitive cell, 15.14 Å³ per atom, 5.91 g/cm³", "Neighbours: Pb has 8 O at 2.46 to 3.01 Å [1 more O at 3.19 Å]. Cr has 4 O at 1.61 to 1.66 Å [CrO₄ tetrahedron, angles 105 to 112°]. O1 has 1 Cr at 1.63 Å and 2 Pb at 2.53 and 3.01 Å. O2 has 1 Cr at 1.62 Å and 2 Pb at 2.59 and 2.87 Å. O3 has 1 Cr at 1.66 Å and 2 Pb at 2.46 and 2.55 Å. O4 has 1 Cr at 1.61 Å and 2 Pb at 2.59 and 2.79 Å. The shortest Pb–Cr distance is 3.33 Å.", "Formation energy: −1.441 eV per atom, from fcc Pb (space group Fm-3m), antiferromagnetic bcc Cr (space group Im-3m) and O₂ molecules.", "Magnetism: no moments. No lower state with moments came from a search in r²SCAN, or from a start with high spins in PBE0.", "r²SCAN had relaxed the crystal to 14.69 Å³ per atom.", "Band gap (PBE0): 3.82 eV, indirect, from a point near k = (0.44, 0.04, −0.28) to the zone-boundary point k = (0.5, 0, 0). At their nearest, the two edges' k-points lie 0.29 Å⁻¹ apart. The least direct gap is 3.90 eV, at the zone-boundary point k = (0.5, 0, 0). Spin–orbit coupling, which is left out, may narrow this gap. In our tests on 186 insulators with lead, pooled over methods from PBE and r²SCAN to hybrids and G₀W₀, it took 0.3 eV off the gap in the median, and up to 1.4. On this structure r²SCAN's gap is 2.28 eV, and its least direct gap is 2.36 eV. Here k is in the reciprocal axes of the conventional cell."]}, "run_times": {"this_calculation": ["The learned potential PET-OMat, first guess at the structure, which DFT may not use (24 atoms): 9 s on 4 vCPUs (AMD EPYC).", "r²SCAN single point, 2 runs (24 atoms): 17 s (120 k-points) and 20 s (36 k-points, spin-polarised) on 16 vCPUs.", "r²SCAN single point (24 atoms, 20 k-points): 11 s on 4 vCPUs (Intel Xeon).", "r²SCAN relaxation, 2 runs (24 atoms): 9 s (120 k-points, 2 steps) and 10 s (36 k-points, 8 steps) on 16 vCPUs (AMD EPYC).", "PBE0 single point, 2 runs (24 atoms, 20 k-points): 30 s and 64 s (spin-polarised) on 16 vCPUs.", "PBEsol+U single point (24 atoms, 8 k-points, spin-polarised): 22 s on 4 vCPUs (Intel Xeon).", "PBE0 single point (24 atoms, 20 k-points, spin-polarised): 4.1 min on 16 vCPUs (AMD EPYC).", "PBE0 relaxation (24 atoms, 20 k-points, 7 steps): 2.6 min on 16 vCPUs (Intel Xeon).", "r²SCAN single point with band energies, 2 runs (24 atoms, 30 k-points): 8 s (bands at 16 k-points) and 13 s (bands at 74 k-points) on 16 vCPUs.", "r²SCAN single point with band energies, 2 runs (24 atoms, 30 k-points, bands at 10 k-points): 29 to 41 s each on 4 vCPUs (Intel Xeon).", "PBE0 single point with band energies (24 atoms, 30 k-points, bands at 3 k-points): 57 s on 16 vCPUs (Intel Xeon).", "Together these used 2.9 vCPU-hours."]}}